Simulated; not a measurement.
{"formula": "La2Ag5Zn5", "space_group": "Pmmm", "property": "relaxed structure and formation energy", "method": {"name": "r²SCAN", "program": "dft", "known_error": "On alloys and other crystals with few anions or none in our tests, it missed measured formation enthalpies by 0.05 eV per atom and volumes by 1.5% on average. Its competing phases and elements may have used any of our builds. Put on one zero, their energies agreed within 0.13 meV per atom in nine of ten, but about one magnetic run in fifty ended in another state."}, "notes": ["A learned potential took the relaxation's first steps, and DFT finished it. No distortion of lower symmetry was looked for, except any that an order of spins or orbitals brings, so the crystal may be unstable against one.", "The hull is built from a list of measured and predicted phases of these elements, in the same method. Most of those were relaxed by a learned potential and then loosely by DFT, which in a few left the potential's cell as it was.", "In our tests the cohesive energies of 22 transition metals missed by 0.4 eV per atom on average, and a compound carries its elements' errors in proportion.", "The states at the Fermi level are averaged over about 0.1 eV.", "A label such as La1 counts that element's sites, in the structure's order.", "The formation energy is relative to double hcp La, fcc Ag and hcp Zn."], "structure": {"cell": {"a": 4.311, "b": 5.681, "c": 9.579}, "sites": [["La", "1a", 0, 0, 0], ["La", "1g", 0, 0.5, 0.5], ["Ag", "1d", 0.5, 0, 0.5], ["Ag", "4v", 0.5, 0.2505, 0.2433], ["Zn", "1f", 0.5, 0.5, 0], ["Zn", "2q", 0, 0, 0.3343], ["Zn", "2r", 0, 0.5, 0.1564]], "relaxed_in": "r²SCAN", "before_relaxation": {"source": "a calculated one from the Alexandria database", "space_group": "Pmmm", "cell": {"a": 4.288, "b": 5.766, "c": 9.787}, "sites": [["La", "1a", 0, 0, 0], ["La", "1g", 0, 0.5, 0.5], ["Ag", "1d", 0.5, 0, 0.5], ["Ag", "4v", 0.5, 0.2495, 0.2433], ["Zn", "1f", 0.5, 0.5, 0], ["Zn", "2q", 0, 0, 0.3341], ["Zn", "2r", 0, 0.5, 0.1592]]}}, "values": {"formation_energy_eV_per_atom": -0.255, "energy_above_hull_meV_per_atom": 23, "cohesive_energy_eV_per_atom": 2.72, "band_gap_eV": 0.0, "states_at_fermi_level_per_eV_per_atom": 0.51, "unenhanced_sommerfeld_coefficient_mJ_per_K2_per_mol_of_atoms": 1.2, "density_g_per_cm3": 8.1, "volume_Å3_per_atom": 19.55, "magnetic_order": "none", "dimensions_of_bonding": 3, "is_polar": false, "nearest_neighbours_Å": {"Zn–Zn": 2.63, "Ag–Zn": 2.68, "La–Zn": 3.2}, "neighbours": {"La1": "10 Zn (2 at 3.20, 4 at 3.21 and 4 at 3.57 Å) and 8 Ag at 3.48 Å", "La2": "6 Zn (4 at 3.25 and 2 at 3.29 Å) and 12 Ag (8 at 3.56 and 4 at 3.57 Å)", "Ag1": "4 Zn at 2.68 Å, 4 Ag at 2.84 Å and 4 La at 3.57 Å [icosahedron]", "Ag2": "5 Zn (2 at 2.71 and 3 at 2.73 Å), 3 Ag (1 at 2.83, 1 at 2.84 and 1 at 2.85 Å) and 4 La (2 at 3.48 and 2 at 3.56 Å) [icosahedron]", "Zn1": "4 Zn at 2.63 Å, 4 Ag at 2.73 Å and 4 La at 3.57 Å [icosahedron]", "Zn2": "6 Ag (2 at 2.68 and 4 at 2.73 Å), 3 Zn (1 at 3.17 and 2 at 3.31 Å) and 3 La (1 at 3.20 and 2 at 3.25 Å)", "Zn3": "5 Zn (2 at 2.63, 1 at 3.00 and 2 at 3.31 Å), 4 Ag at 2.71 Å and 3 La (2 at 3.21 and 1 at 3.29 Å)"}, "lowest_mixture_of_other_formulas": [{"formula": "LaAg2Zn3", "space_group": "P6/mmm", "share_of_atoms": 0.447, "formation_energy_eV_per_atom": -0.294, "structure_is_from": "OQMD"}, {"formula": "La14Ag51", "space_group": "P-6", "share_of_atoms": 0.308, "formation_energy_eV_per_atom": -0.253, "structure_is_from": "the Materials Project"}, {"formula": "La2Ag2Zn15", "space_group": "R-3m", "share_of_atoms": 0.245, "formation_energy_eV_per_atom": -0.282, "structure_is_from": "Alexandria"}], "energy_above_that_mixture_meV_per_atom": 23}, "notes_on_the_results": {"notes": ["Another structure of this formula, one from Alexandria in space group Pmmm too but with its atoms arranged differently, lies 19 meV per atom below the crystal. That structure has a formation energy of −0.274 eV per atom and 19.5 Å³ per atom, and is listed with 12 atoms in its primitive cell. On its own mesh of k-points, that structure's gap is zero in r²SCAN.", "No lower state came from starting with parallel or opposed spins."]}, "run_times": {"relaxation_and_ground_state": ["The learned potential PET-MAD, first guess at the structure, which DFT may not use (12 atoms): 11 s on 4 vCPUs (AMD EPYC).", "r²SCAN single point, 7 runs (12 atoms): from 12 s (140 k-points, light settings) to 38 s (140 k-points, spin-polarised, light settings) on 4 vCPUs (Intel Xeon), summing to 3.0 min.", "r²SCAN single point, 5 runs: from 12 s to 48 s (both of those: 24 atoms, 72 k-points, spin-polarised, light settings) on 16 vCPUs, summing to 2.1 min.", "r²SCAN relaxation, 2 runs (12 atoms): 16 s (168 k-points, 5 steps) and 27 s (378 k-points, 4 steps) on 16 vCPUs (Intel Xeon).", "r²SCAN single point with band energies (12 atoms, 180 k-points, bands at 192 k-points): 37 s on 16 vCPUs (Intel Xeon).", "Together these used 67 vCPU-minutes."]}}